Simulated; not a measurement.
{"formula": "K2NaMnF6", "space_group": "I4/mmm", "property": "phonon spectrum", "method": {"name": "harmonic phonons by finite displacements in r²SCAN+U", "program": "Our DFT code for the forces and phonopy 4.13 for the interpolation, with our own scripts for the force constants and sums", "known_error": "In our tests of r²SCAN, 11 of 136 crystals with a measured structure had an imaginary mode, and in 7 crystals whose lowest mode was at 20i to 73i cm⁻¹, VASP's lay within 9 cm⁻¹ of it."}, "notes": ["The force constants are from frozen waves at 4 distinct wavevectors, on a superlattice that is at least 11 Å across.", "The LO–TO splitting is from Born charges and ε∞ found by perturbation theory in our DFT code with PBEsol+U, on the crystal as relaxed in PBEsol+U, with a U of 3.9 eV on Mn, so the longitudinal modes and the highest frequency are less sure than the rest.", "The optical frequencies at Γ are without the shift of the longitudinal modes.", "The zone's boundary is listed only where a wave doubles the cell.", "The dispersion's lines are in the reciprocal axes of the conventional cell, and run from Γ up to the wave that doubles the primitive cell. A point with * is interpolated, which is least sure for the lowest branches, and can make a real mode imaginary. At ζ = 0 the longitudinal modes have their shift for that direction.", "A negative frequency is an imaginary one.", "Wavevectors q are in the reciprocal axes of the conventional cell.", "The remaining notes are on the crystal's structure and ground state.", "In our tests on five chlorides and bromides, the gap in r²SCAN with a U was up to 1.5 eV too narrow. We have tested no fluoride, whose gap may be several eV too narrow.", "r²SCAN+U can choose the wrong magnetic order, or give one to a crystal that really has none."], "caution": "Some of these results are doubtful; see the notes after them.", "structure": {"cell": {"a": 5.76, "c": 8.576}, "sites": [["K", "4d", 0, 0.5, 0.25], ["Na", "2a", 0, 0, 0], ["Mn", "2b", 0, 0, 0.5], ["F", "4e", 0, 0, 0.2573], ["F", "8h", 0.2712, 0.2712, 0]], "relaxed_in": "r²SCAN+U (U = 1.7 eV on Mn)", "starting_structure": "a calculated one from the Materials Project"}, "values": {"has_imaginary_modes": true, "most_imaginary_frequency_cm-1": -49, "most_imaginary_at": "Γ", "highest_frequency_cm-1": 638, "optical_frequencies_at_gamma_cm-1": [-49, -13, -13, 106, 106, 106, 107, 111, 111, 152, 152, 165, 231, 231, 234, 234, 234, 276, 294, 297, 305, 305, 354, 394, 566, 579, 579], "highest_longitudinal_frequency_at_gamma_cm-1": 638, "frequencies_at_zone_boundary_cm-1": {"q = (0, 0, 1)": [-46, 84, 84, 89, 89, 89, 107, 107, 108, 108, 122, 139, 167, 167, 170, 194, 194, 216, 231, 231, 286, 293, 310, 310, 339, 402, 409, 564, 582, 582], "q = (1/2, 1/2, 0)": [22, 81, 84, 85, 87, 89, 91, 105, 106, 108, 122, 139, 164, 172, 174, 195, 222, 225, 225, 249, 253, 311, 312, 327, 340, 394, 417, 559, 583, 594], "q = (1/2, 0, 1/2)": [41, 64, 76, 80, 85, 97, 98, 105, 111, 113, 116, 139, 145, 173, 183, 205, 212, 237, 243, 253, 278, 284, 287, 303, 338, 384, 393, 567, 568, 625]}, "dispersion_cm-1": {"(ζ, 0, 0)": {"ζ = 0": [-49, -13, -13, 0, 0, 0, 106, 106, 107, 111, 111, 138, 152, 165, 170, 231, 231, 234, 234, 275, 276, 294, 297, 305, 305, 354, 394, 566, 579, 638], "ζ = 1/2*": [41, 66, 70, 79, 79, 96, 101, 102, 108, 110, 113, 140, 152, 168, 175, 215, 223, 228, 239, 246, 278, 278, 300, 318, 339, 371, 395, 566, 567, 627], "ζ = 1": [-46, 84, 84, 89, 89, 89, 107, 107, 108, 108, 122, 139, 167, 167, 170, 194, 194, 216, 231, 231, 286, 293, 310, 310, 339, 402, 409, 564, 582, 582]}, "(ζ, ζ, 0)": {"ζ = 0": [-49, -13, -13, 0, 0, 0, 106, 106, 107, 111, 111, 138, 152, 165, 170, 231, 231, 234, 234, 275, 276, 294, 297, 305, 305, 354, 394, 566, 579, 638], "ζ = 1/4*": [13, 46, 51, 53, 73, 96, 99, 100, 102, 105, 109, 149, 157, 167, 175, 215, 231, 231, 240, 240, 265, 301, 304, 310, 334, 375, 394, 566, 581, 619], "ζ = 1/2": [22, 81, 84, 85, 87, 89, 91, 105, 106, 108, 122, 139, 164, 172, 174, 195, 222, 225, 225, 249, 253, 311, 312, 327, 340, 394, 417, 559, 583, 594]}, "(0, 0, ζ)": {"ζ = 0": [-49, -13, -13, 0, 0, 0, 106, 106, 106, 111, 111, 150, 152, 152, 165, 231, 231, 234, 234, 253, 276, 297, 305, 305, 308, 354, 472, 566, 579, 579], "ζ = 1/2*": [-47, 49, 49, 73, 73, 94, 98, 101, 101, 111, 111, 155, 156, 156, 168, 215, 215, 228, 234, 234, 281, 295, 306, 308, 308, 379, 451, 566, 581, 581], "ζ = 1": [-46, 84, 84, 89, 89, 89, 107, 107, 108, 108, 122, 139, 167, 167, 170, 194, 194, 216, 231, 231, 286, 293, 310, 310, 339, 402, 409, 564, 582, 582]}}, "density_of_states": {"bin_width_cm-1": 40, "percent_of_modes": [2, 9, 25, 7, 7, 13, 6, 10, 4, 5, 2, 0, 0, 0, 7, 2], "percent_imaginary": 0.7}, "mean_frequency_cm-1": null, "zero_point_energy_meV_per_atom": null, "vibrational_entropy_J_per_K_mol_atoms": null, "isochoric_heat_capacity_J_per_K_mol_atoms": null}, "ground_state": {"method": "r²SCAN+U", "program": "our DFT code", "energy_above_hull_meV_per_atom": 0, "magnetic_order": "ferromagnetic", "kind_of_order_is_decided_in_this_method": false}, "notes_on_the_results": {"notes": ["There are imaginary modes at 2 of the 4 wavevectors that were calculated. The lowest calculated mode is 49i cm⁻¹ at Γ. It has 100% of its kinetic energy on F, and moves the atoms mostly perpendicular to c. F moves furthest. So the crystal would distort at 0 K, unless zero-point motion prevents it. Heat can make such a structure stable, which harmonic phonons can't show.", "The sums over the modes don't count as values, since they need every mode to be real. With every imaginary mode, which is 0.7% of all, taken as a real one of the same size, the sums over the zone give a mean frequency of 226 cm⁻¹, a zero-point energy of 42.0 meV per atom, and at 298 K an entropy of 30.4 and a heat capacity of 22.0 J/(K·mol of atoms). The lowest gap in the spectrum runs from 183 to 194 cm⁻¹.", "The forces are those of its calculated ferromagnetic order at 0 K.", "The remaining notes are on the crystal's structure and ground state.", "The magnetic order is undecided, since the lowest states are too close to rank with confidence.", "The gap depends on the order: in r²SCAN+U and on the same k-points, another state, with opposed spins and no net moment, has a gap that is 0.17 eV wider."]}, "run_times": {"this_property": ["Our DFT code, r²SCAN+U single point (10 atoms, 6×6×6 k-mesh, spin-polarised): 19 s on 4 vCPUs (AMD EPYC).", "Our DFT code, r²SCAN+U single point, 31 runs (spin-polarised): from 15 s (10 atoms, 6×6×6 k-mesh) to 44 s (20 atoms, 108 k-points) on 16 vCPUs (AMD EPYC), summing to 14 min.", "Our DFT code, PBEsol+U single point, 5 runs (10 atoms, spin-polarised): from 7 s (75 k-points) to 13 s (7×7×7 k-mesh) on 4 vCPUs (AMD EPYC), summing to 42 s.", "Our DFT code, PBEsol+U search for the lowest filling of the orbitals, 2 runs (10 atoms, 16 k-points, spin-polarised, light settings): 3 to 4 s each on 4 vCPUs (AMD EPYC).", "Our DFT code, PBEsol+U relaxation (10 atoms, 75 k-points, spin-polarised, 6 steps): 12 s on 4 vCPUs (AMD EPYC).", "Our DFT code, PBEsol+U single point with band energies, 3 runs (10 atoms, 7×7×7 k-mesh, spin-polarised): from 13 s (bands at 10 k-points) to 25 s (bands at 61 k-points) on 4 vCPUs (AMD EPYC), summing to 55 s.", "Our DFT code, PBEsol+U DFPT permittivity and Born charges with their ground state (10 atoms, 5×5×5 k-mesh, further k-points of its own for the field's response, spin-polarised): 12 s on 16 vCPUs (AMD EPYC).", "phonopy, phonon spectrum and thermal properties from given force constants (10 atoms): 4 s on 4 vCPUs (AMD EPYC).", "phonopy, phonon density of states from given force constants (10 atoms): 3 s on 4 vCPUs (AMD EPYC).", "phonopy, phonon dispersion from given force constants (10 atoms): 2 s on 4 vCPUs (AMD EPYC).", "Together these used 4.0 vCPU-hours."]}}